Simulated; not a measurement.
{"formula": "CsCdNpSe3", "space_group": "Cmcm", "property": "electric field gradients and quadrupole couplings", "method": {"name": "r²SCAN+rVV10", "program": "dft", "known_error": "In our tests on 74 crystals, none a known magnet or with a U, 83 quadrupole couplings lay typically 10% from the measured ones, but small ones can be far off, and in four salts with nearly degenerate d orbitals Fe's Mössbauer splittings were mostly 1.6 to 3 times too large."}, "notes": ["The gradients are for atoms at rest. Vzz is the tensor's principal value of largest size. A coupling is the size of eQVzz/h, for the isotope's tabulated quadrupole moment Q (Stone, IAEA, INDC(NDS)-0833, 2021). A site's number counts its element's sites in the structure's order.", "Spin–orbit coupling is left out, which can move the gradients at and beside Np. In our tests it moved some heavy elements' by next to nothing, and Bi's in Bi₂Se₃ by over half.", "The gradients are those of the magnetic state, whose order, uneven filling of the orbitals or slight distortion can give a site a gradient or an asymmetry that the structure's symmetry forbids. Where it makes a site's atoms differ, the largest is given. An NQR line leaves out the hyperfine field of that order, which would split it.", "The remaining notes are on the crystal's structure and ground state.", "A partly filled 5f shell has several states in r²SCAN, and a calculation can end in one that is up to 0.1 eV per atom above the lowest, with another gap and another ranking of the magnetic orders.", "The ground state's moments on neptunium are the spins alone, without the orbital moments that spin–orbit coupling brings. The real moments on neptunium, and their order, may be quite different, or they may vanish.", "r²SCAN puts the filled 5f levels of neptunium too high and the empty ones too low, so the real gap may be much wider than r²SCAN's.", "With spin–orbit coupling a gap in r²SCAN+rVV10 is usually too narrow, so it needn't be nearer the real one than the gap without.", "r²SCAN+rVV10 can choose the wrong magnetic order, or give one to a crystal that really has none."], "caution": "Some of these results are doubtful; see the notes after them.", "structure": {"cell": {"a": 4.356, "b": 15.743, "c": 11.317}, "sites": [["Cs", "4c", 0, 0.2575, 0.25], ["Cd", "4c", 0, 0.5417, 0.25], ["Np", "4a", 0, 0, 0], ["Se", "4c", 0, 0.9397, 0.25], ["Se", "8f", 0, 0.3769, 0.55]], "relaxed_in": "r²SCAN+rVV10", "starting_structure": "a calculated one from the Alexandria database"}, "values": {"sites": {"Cs": {"Vzz_1e21_V_per_m2": 3.8, "asymmetry": 0.24, "Vzz_axis": "along a", "isotope": "133Cs", "quadrupole_coupling_size_MHz": 0.316, "highest_NQR_line_MHz": 0.067}, "Cd": {"Vzz_1e21_V_per_m2": -7.52, "asymmetry": 0.05}, "Np": {"Vzz_1e21_V_per_m2": null}, "Se1": {"Vzz_1e21_V_per_m2": -12.0, "asymmetry": 0.98}, "Se2": {"Vzz_1e21_V_per_m2": 17.7, "asymmetry": 0.02}}}, "ground_state": {"method": "r²SCAN+rVV10", "program": "dft", "energy_above_hull_meV_per_atom": 0, "magnetic_order": "ferromagnetic", "kind_of_order_is_decided_in_this_method": false}, "notes_on_the_results": {"notes": ["In 10²¹ V/m², Vzz comes out as −13.0 (asymmetry 0.92) at Np. That isn't given as a value, since the f shell may be partly filled, and this calculation can't be relied on for which of its orbitals are filled.", "Where the asymmetry is near 1, Vzz's sign and axis say little.", "The remaining notes are on the crystal's structure and ground state.", "The magnetic order is undecided, since the lowest states are too close to rank with confidence."]}, "run_times": {"this_property": ["r²SCAN+rVV10 single point with electric field gradients (12 atoms, 120 k-points, spin-polarised): 43 s on 16 vCPUs (AMD EPYC)."]}}